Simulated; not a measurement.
{"formula": "MnN2Se2", "space_group": "C2/m", "property": "magnetic ground state among collinear orders", "method": {"name": "r²SCAN+rVV10", "program": "dft", "known_error": "On metals of V to Ni other than oxides and halides in our tests, it told rightly whether a magnet has a net moment or is an antiferromagnet in 82 of 96, made strong magnets' net moments 14% too large on average, and gave moments to 13 of 22 that have no magnetic order. Its competing phases and elements may have used any of our builds. Put on one zero, their energies agreed within 0.13 meV per atom in nine of ten, but about one magnetic run in fifty ended in another state."}, "notes": ["The moments are spins alone, and a site's is that within a sphere whose radius is about 0.4 of its atom's shortest bond.", "The polarisation is averaged over about 0.1 eV.", "r²SCAN+rVV10 can give a metal moments that are too large, or that the real one lacks, and can choose the wrong order."], "caution": "Some of these results are doubtful; see the notes after them.", "values": {"magnetic_order": "ferromagnetic", "kind_of_order_is_decided_in_this_method": false, "net_moment_μB_per_formula_unit": 3.0, "magnetisation_T": 0.33, "site_moments_μB": {"Mn": 3.22, "Se": -0.14}, "spin_polarisation_at_fermi_level_percent": 99, "whole_band_gap_of_the_insulating_spin_eV": 0.53, "list_of_orders": [{"order": "parallel spins", "energy_meV_per_magnetic_atom": 0}, {"order": "spins opposed in none of the Mn–Mn pairs at 3.54 Å, none at 6.13 Å and all at 9.75 Å", "energy_meV_per_magnetic_atom": 0.0}, {"order": "spins opposed in 2/3 of the Mn–Mn pairs at 3.54 Å, half at 6.13 Å and none at 9.75 Å", "energy_meV_per_magnetic_atom": 50}, {"order": "spins opposed in 2/3 of the Mn–Mn pairs at 3.54 Å, all at 6.13 Å and none at 9.75 Å", "energy_meV_per_magnetic_atom": 52}]}, "structure": {"cell": {"a": 6.145, "b": 3.536, "c": 9.747, "beta": 83.57}, "sites": [["Mn", "2a", 0, 0, 0], ["N", "4i", 0.0469, 0, 0.5445], ["Se", "4i", 0.3585, 0, 0.8559]], "relaxed_in": "r²SCAN+rVV10", "starting_structure": "a calculated one from the Alexandria database"}, "ground_state": {"method": "r²SCAN+rVV10", "program": "dft", "energy_above_hull_meV_per_atom": 20}, "notes_on_the_results": {"notes": ["By their coarse meshes of k-points, the list's energies can be several meV off.", "The crystal's relaxation moved far from the starting structure.", "The magnetic order is undecided, since the lowest states are too close to rank with confidence. One of them has opposed spins and no net moment, and the values are for another.", "No state is clearly lower than this one, of those found from 18 collinear starts. The list's distances and energies, per Mn, are from rougher runs with fewer k-points, on one structure close to the final one. With the two compared states relaxed and with the full k-points, the best other state lies 0.1 meV per Mn lower. That is so slight that parallel spins are shown by convention.", "It is a half-metal, with its gap in the minority spin.", "The ground state's bands, in r²SCAN+rVV10, touch or overlap only slightly, and that functional can close a real gap."]}}